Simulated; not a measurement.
{"formula": "AuScS2", "space_group": "R-3m", "property": "effective masses", "method": {"name": "r²SCAN without spin–orbit coupling or phonons, as the bare bands' conductivity masses, averaged over each edge's carriers at 300 K", "program": "The DFT code and BoltzTraP2 26.3.1", "known_error": "In our tests against HSE06 with spin–orbit coupling, r²SCAN's mean masses were 8% off for the electrons of 12 semiconductors and 13% off for the holes of nine, which were mostly too light."}, "notes": ["A carrier's mass is the harmonic mean over directions.", "The distance to the next band is the least at one k-point, among the states within 0.1 eV of the edge.", "Spin–orbit coupling on its heavy atoms can change the masses markedly.", "Spin–orbit coupling splits a degenerate valence top, and can make the holes' density-of-states mass lighter.", "Coordinates of k are in the reciprocal axes of the conventional cell.", "The remaining notes are on the crystal's structure and ground state.", "The gap in r²SCAN is typically 20 to 30% too narrow, by our tests.", "With spin–orbit coupling a gap in r²SCAN is usually too narrow, so it needn't be nearer the real one than the gap without."], "caution": "Some of these results are doubtful; see the notes after them.", "values": {"electron_mass_mₑ": 0.63, "electron_masses_by_direction_mₑ": {"in the ab plane": 0.71, "along c": 0.51}, "electron_density_of_states_mass_mₑ": 2.5, "effective_density_of_conduction_states_at_300_K_per_cm3": 1e+20, "conduction_bottom_at": "Γ", "distance_to_the_next_conduction_band_eV": 0.72, "hole_mass_mₑ": 0.5, "hole_masses_by_direction_mₑ": {"in the ab plane": 0.56, "along c": 0.41}, "hole_density_of_states_mass_mₑ": 0.79, "effective_density_of_valence_states_at_300_K_per_cm3": 1.8e+19, "valence_top_at": "zone-boundary point k = (0, 0, 1.5)", "distance_to_the_next_valence_band_eV": 0.0}, "structure": {"cell": {"a": 3.793, "c": 21.913}, "sites": [["Au", "3a", 0, 0, 0], ["Sc", "3b", 0, 0, 0.5], ["S", "6c", 0, 0, 0.1044]], "relaxed_in": "r²SCAN", "starting_structure": "a calculated one, made by putting other elements into a structure from the Materials Project or the Crystallography Open Database and relaxing it with the learned potential PET-OMat"}, "ground_state": {"method": "r²SCAN", "program": "dft", "energy_above_hull_meV_per_atom": 24, "magnetic_order": "none"}, "notes_on_the_results": {"notes": ["Two bands meet at the valence top, to within 5 meV.", "HSE06 puts the conduction bottom near k = (0, 0.41, 1.42), so the electrons' masses may differ from these.", "With spin–orbit coupling the conduction bottom is at a point near k = (0, 0.4, 1.47), so the electrons' masses may differ from these."]}, "run_times": {"this_property": ["r²SCAN single point with band energies, 6 runs (4 atoms, 108 k-points): from 6 s (bands at 80 k-points) to 9 s (bands at 320 k-points) on 4 vCPUs (AMD EPYC), summing to 43 s.", "BoltzTraP2, band interpolation and Boltzmann transport (4 atoms, 3 bands, 665 irreducible k-points): 35 s on 4 vCPUs (AMD EPYC).", "Together these used 5.2 vCPU-minutes."]}}